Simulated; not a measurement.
{"material": "amorphous Hf₀.₈Al₀.₂O₁.₉ on monolayer MoTe₂", "family": "amorphous insulators on monolayer channels", "design": {"channel": "MoTe2", "host": "Hf", "guest": "Al", "share": 0.2, "nitrogen": 0}, "what": "one periodic stack of amorphous Hf₀.₈Al₀.₂O₁.₉ and monolayer MoTe₂, with two interfaces", "formula": "Al10Hf40Mo12H8O99Te24", "method": "A stack is periodic, with one perfect trigonal prismatic sheet of 12 formula units between the two faces of a film of the insulator. The film was melted and quenched alone by the learned potential PET-MAD, with every mass set to 25 u, and four hydrogens on each face, which extra anions balance (two H₂O in an oxide). Restraints kept it within 21 Å, the anions apart, and each hydrogen on an anion near its face. That potential, with D3's dispersion, laid the sheet on the film and set the stack's height. Then r²SCAN+rVV10 relaxed its atoms for up to about eight steps at Γ, and r²SCAN at one other k-point lined up the sheet and the film's middle by the potentials at their atoms. The insulator's edges are medians over 6 cells of the glass alone, which PET-MAD quenched and r²SCAN relaxed. They are from PBE0 with 1/ε∞ of exact exchange, in one snapshot of PET-MAD's zero-point and 300 K vibrations. The sheet is cut from the 2H crystal, as r²SCAN+rVV10 relaxes that. Its edges are the free sheet's in HSE06, each moved as spin–orbit coupling moves r²SCAN's. The code is our DFT code, but for the crystal, the spin–orbit shifts and the glass's ε∞, which are VASP's.", "check_against_measurements": {"summary": "This method failed its check, against 20 barriers for holes by photoemission on MoS₂ and WS₂ of one or more layers. A change of insulator was 1.31 eV off (root mean square), where 0.5 was allowed and predicting no change gives 1.28. The values were 1.0 eV off, and the worst, one each of TiO₂ and ZnO, 2.5 eV. Three changes of channel on silica were 0.95 eV off, against 0.57. Six conduction edges by internal photoemission were from 0.4 eV too low to 1.4 eV too high. These figures are from before hydrogen was tethered to the anions in the melt. The channel's gap, which the barrier for electrons subtracts, is unchecked, as are the density, the permittivity and the bonds.", "properties": {}}, "caveats": ["The barriers rest on the dipoles of the film's faces, which the potential and the assumed amount of hydrogen set, and the standard errors leave that out. The potential feels no long-range field, and nothing keeps a film unpolarised. So a stack's barriers are for the film's middle, between faces whose own can differ by 2 eV. An insulator that is grown on a sheet may meet it quite differently, and its screening of the sheet's gap isn't included.", "A stack has a gap if r²SCAN gives it over 0.3 eV at its one k-point. The others are averaged in, and the mean is unsound if they are the majority.", "By our own rule, a cell is partly crystallised if its cations' strongest Bragg peak is over half a perfect crystal's. Glassy ones have 0.15 to 0.4 of it, and some lie between.", "The hybrid's gaps of these glasses can miss those of real films by about 2 eV either way. Silica's is 9.9 eV against a measured 8.9 (Afanas'ev and Stesmans, 2000).", "The quick quench leaves defects in some films, such as molecules of water, or silicon with under four anions."], "this_stack": {"electron_barrier_ev": 1.378, "hole_barrier_ev": 3.639, "r2scan_gap_at_one_k_point_ev": 1.527}, "mean_of_all_stacks": {"electron_barrier_ev": 1.802, "hole_barrier_ev": 3.215, "percent_with_a_gap": 100.0}, "partly_crystallised": false, "strongest_bragg_peak_of_the_cations": 0.186, "closest_pair_across_without_hydrogen": {"atoms": "Te–O", "angstrom": 2.99}, "hydrogens_on_no_anion": 0, "oxygens_with_two_or_more_hydrogens": 0, "quench_ps": 14.1, "structure_from_learned_potential": {"lattice_angstrom": [[12.271, 0.0, 0.0], [-6.135, 10.627, 0.0], [0.0, 0.0, 25.322]], "sites_fractional": [["Mo", 0.1489, 0.6623, 0.0621], ["Te", 0.8169, 0.3284, 0.9878], ["Te", 0.8155, 0.3255, 0.1302], ["Mo", 0.3157, 0.9938, 0.0592], ["Te", 0.9819, 0.6587, 0.9904], ["Te", 0.9801, 0.6606, 0.1316], ["Mo", 0.1499, 0.1618, 0.0589], ["Te", 0.8166, 0.8259, 0.9876], ["Te", 0.8157, 0.8282, 0.1297], ["Mo", 0.3158, 0.4936, 0.06], ["Te", 0.984, 0.1623, 0.9874], ["Te", 0.981, 0.1591, 0.1285], ["Mo", 0.4826, 0.8275, 0.0593], ["Te", 0.1494, 0.4984, 0.9909], ["Te", 0.1486, 0.4923, 0.1313], ["Mo", 0.4822, 0.3272, 0.0591], ["Te", 0.149, 0.9944, 0.9885], ["Te", 0.1495, 0.995, 0.13], ["Mo", 0.6496, 0.6603, 0.0592], ["Te", 0.3164, 0.3284, 0.988], ["Te", 0.3159, 0.3265, 0.1307], ["Mo", 0.8159, 0.9935, 0.0578], ["Te", 0.4819, 0.6598, 0.9886], ["Te", 0.4831, 0.6609, 0.1302], ["Mo", 0.65, 0.1602, 0.0583], ["Te", 0.3137, 0.8254, 0.989], ["Te", 0.3182, 0.8297, 0.1312], ["Mo", 0.8146, 0.4926, 0.0603], ["Te", 0.4819, 0.1601, 0.9878], ["Te", 0.4837, 0.1602, 0.1287], ["Mo", 0.9824, 0.8275, 0.0596], ["Te", 0.6497, 0.4935, 0.9886], ["Te", 0.6477, 0.493, 0.1306], ["Mo", 0.9825, 0.3275, 0.0593], ["Te", 0.6478, 0.992, 0.9872], ["Te", 0.6509, 0.9944, 0.1292], ["Al", 0.4762, 0.361, 0.4311], ["O", 0.7148, 0.8494, 0.4538], ["O", 0.3122, 0.7707, 0.3376], ["O", 0.742, 0.3262, 0.7655], ["Hf", 0.9091, 0.6023, 0.6344], ["O", 0.172, 0.2228, 0.7435], ["O", 0.763, 0.0755, 0.4246], ["O", 0.6127, 0.4502, 0.5933], ["O", 0.1876, 0.5182, 0.7366], ["O", 0.3935, 0.7533, 0.5841], ["Hf", 0.147, 0.8806, 0.7113], ["Al", 0.3575, 0.8324, 0.6345], ["Al", 0.9265, 0.1721, 0.8186], ["O", 0.8171, 0.0976, 0.7659], ["O", 0.9919, 0.5443, 0.4601], ["Hf", 0.3258, 0.2549, 0.6923], ["O", 0.3323, 0.4599, 0.8076], ["O", 0.1109, 0.9397, 0.6376], ["O", 0.3186, 0.0961, 0.5347], ["Al", 0.3556, 0.4096, 0.3536], ["O", 0.318, 0.054, 0.3371], ["O", 0.477, 0.9541, 0.5156], ["O", 0.0328, 0.2698, 0.4324], ["Hf", 0.6217, 0.5482, 0.6601], ["O", 0.0819, 0.6346, 0.6481], ["Hf", 0.1893, 0.0984, 0.3679], ["O", 0.903, 0.2878, 0.5236], ["Al", 0.6282, 0.8217, 0.7837], ["O", 0.8504, 0.987, 0.609], ["O", 0.6371, 0.4826, 0.4283], ["Hf", 0.6488, 0.5149, 0.5182], ["O", 0.9971, 0.0894, 0.838], ["O", 0.9653, 0.6349, 0.5598], ["O", 0.2213, 0.2627, 0.3404], ["O", 0.9619, 0.4074, 0.7027], ["O", 0.9686, 0.1864, 0.6689], ["O", 0.8494, 0.3134, 0.4216], ["O", 0.5529, 0.596, 0.4818], ["Hf", 0.0912, 0.7164, 0.822], ["Hf", 0.4796, 0.0935, 0.6826], ["Hf", 0.9998, 0.4767, 0.5469], ["O", 0.2376, 0.3712, 0.6688], ["O", 0.4761, 0.3753, 0.3494], ["O", 0.1284, 0.7102, 0.7435], ["Hf", 0.4341, 0.0869, 0.4737], ["O", 0.5455, 0.6579, 0.3788], ["Hf", 0.4716, 0.2548, 0.5794], ["O", 0.3651, 0.1393, 0.6417], ["O", 0.3253, 0.9131, 0.4382], ["O", 0.0325, 0.5313, 0.8407], ["Hf", 0.1654, 0.941, 0.5605], ["Hf", 0.6856, 0.6807, 0.4244], ["O", 0.4318, 0.2026, 0.4172], ["Hf", 0.8614, 0.7861, 0.7614], ["Hf", 0.4013, 0.9438, 0.3643], ["O", 0.5271, 0.8776, 0.3817], ["O", 0.8862, 0.9285, 0.7067], ["O", 0.362, 0.411, 0.4245], ["O", 0.528, 0.6461, 0.6466], ["O", 0.5712, 0.193, 0.5291], ["O", 0.759, 0.8236, 0.8077], ["O", 0.2704, 0.9055, 0.7998], ["O", 0.4239, 0.7367, 0.4671], ["O", 0.9572, 0.5167, 0.3606], ["O", 0.4856, 0.0235, 0.7562], ["O", 0.8863, 0.6335, 0.7979], ["Al", 0.0922, 0.5691, 0.7074], ["O", 0.5073, 0.9795, 0.6283], ["Al", 0.475, 0.5039, 0.7776], ["Hf", 0.6201, 0.0844, 0.5706], ["O", 0.6435, 0.871, 0.7126], ["O", 0.7911, 0.6857, 0.6215], ["Hf", 0.3929, 0.1039, 0.8006], ["O", 0.2447, 0.5538, 0.418], ["Hf", 0.2953, 0.781, 0.5146], ["O", 0.516, 0.6636, 0.7612], ["O", 0.0413, 0.3198, 0.7943], ["O", 0.4726, 0.435, 0.7114], ["Hf", 0.668, 0.1442, 0.7888], ["O", 0.2608, 0.8541, 0.5828], ["O", 0.4837, 0.3497, 0.5051], ["O", 0.5632, 0.0788, 0.426], ["Hf", 0.944, 0.1882, 0.5835], ["O", 0.7843, 0.481, 0.4961], ["Hf", 0.7917, 0.0409, 0.6884], ["Hf", 0.9204, 0.8719, 0.6353], ["O", 0.0584, 0.2138, 0.2447], ["Hf", 0.7165, 0.168, 0.3686], ["O", 0.3928, 0.5436, 0.5584], ["O", 0.6028, 0.2314, 0.6295], ["O", 0.8017, 0.1808, 0.8526], ["Hf", 0.7823, 0.3165, 0.6734], ["O", 0.1798, 0.5993, 0.5262], ["O", 0.0721, 0.3824, 0.5943], ["Hf", 0.2446, 0.3825, 0.5894], ["O", 0.7525, 0.4711, 0.685], ["O", 0.2568, 0.6875, 0.8233], ["Hf", 0.1949, 0.4929, 0.8208], ["O", 0.5023, 0.2662, 0.2546], ["O", 0.9581, 0.7562, 0.6912], ["O", 0.5507, 0.1602, 0.839], ["Hf", 0.8011, 0.463, 0.4143], ["O", 0.5845, 0.4703, 0.8078], ["O", 0.707, 0.0136, 0.5271], ["Hf", 0.0552, 0.4438, 0.4034], ["Hf", 0.5003, 0.2301, 0.3293], ["O", 0.9743, 0.8993, 0.5534], ["Hf", 0.5956, 0.9325, 0.4572], ["O", 0.6801, 0.1354, 0.7053], ["O", 0.4633, 0.2213, 0.7359], ["Al", 0.4953, 0.6934, 0.5836], ["Hf", 0.3969, 0.6901, 0.3745], ["O", 0.6461, 0.7807, 0.5617], ["Hf", 0.1156, 0.2023, 0.4844], ["O", 0.5335, 0.8778, 0.8076], ["Hf", 0.8007, 0.8937, 0.5267], ["O", 0.1312, 0.821, 0.4987], ["O", 0.3364, 0.5291, 0.3222], ["Hf", 0.3642, 0.5411, 0.4778], ["O", 0.3689, 0.3269, 0.612], ["O", 0.3139, 0.9092, 0.6859], ["Al", 0.8763, 0.1985, 0.4635], ["O", 0.2345, 0.0636, 0.7327], ["O", 0.8434, 0.1697, 0.3215], ["O", 0.2694, 0.1301, 0.8416], ["O", 0.2173, 0.3817, 0.5058], ["O", 0.9314, 0.0971, 0.505], ["Al", 0.507, 0.7239, 0.6991], ["O", 0.1058, 0.8084, 0.8875], ["O", 0.8661, 0.4254, 0.608], ["Hf", 0.0188, 0.2047, 0.3194], ["O", 0.3845, 0.7557, 0.6949], ["O", 0.0855, 0.3911, 0.3355], ["O", 0.165, 0.4045, 0.8906], ["O", 0.7924, 0.7078, 0.5015], ["O", 0.1664, 0.0988, 0.4446], ["Hf", 0.1258, 0.0807, 0.7962], ["O", 0.682, 0.3215, 0.3616], ["Hf", 0.0905, 0.3281, 0.7159], ["O", 0.0469, 0.8838, 0.7836], ["O", 0.0228, 0.0459, 0.3428], ["Hf", 0.9495, 0.6849, 0.4853], ["O", 0.1188, 0.1965, 0.5679], ["O", 0.8576, 0.6571, 0.4125], ["O", 0.713, 0.6304, 0.7281], ["O", 0.5505, 0.0897, 0.324], ["Hf", 0.3694, 0.8258, 0.7707], ["Hf", 0.7273, 0.4857, 0.7697], ["O", 0.7797, 0.1613, 0.6197], ["H", 0.2447, 0.4904, 0.3158], ["H", 0.9472, 0.4961, 0.3237], ["H", 0.1353, 0.2198, 0.2327], ["H", 0.5036, 0.2144, 0.2263], ["H", 0.7986, 0.2121, 0.8871], ["H", 0.9471, 0.4633, 0.8389], ["H", 0.1534, 0.8989, 0.8882], ["H", 0.2085, 0.3575, 0.8918]]}, "structure_after_r2scan": {"lattice_angstrom": [[12.271, 0.0, 0.0], [-6.135, 10.627, 0.0], [0.0, 0.0, 25.322]], "sites_fractional": [["Mo", 0.066, 0.6158, 0.0626], ["Te", 0.7342, 0.2821, 0.9903], ["Te", 0.7328, 0.2819, 0.132], ["Mo", 0.2336, 0.9485, 0.0614], ["Te", 0.9004, 0.6151, 0.9904], ["Te", 0.8985, 0.6151, 0.1329], ["Mo", 0.0658, 0.1155, 0.0615], ["Te", 0.7332, 0.7815, 0.9899], ["Te", 0.7323, 0.7816, 0.1319], ["Mo", 0.2326, 0.4506, 0.0614], ["Te", 0.9003, 0.1165, 0.9902], ["Te", 0.8983, 0.1141, 0.1326], ["Mo", 0.4023, 0.783, 0.0619], ["Te", 0.0649, 0.4504, 0.9912], ["Te", 0.0664, 0.4489, 0.1335], ["Mo", 0.403, 0.283, 0.0606], ["Te", 0.0665, 0.9498, 0.9914], ["Te", 0.0665, 0.9488, 0.1324], ["Mo", 0.5658, 0.6143, 0.0609], ["Te", 0.2341, 0.283, 0.9912], ["Te", 0.2361, 0.2832, 0.1308], ["Mo", 0.733, 0.9488, 0.0608], ["Te", 0.3993, 0.6157, 0.9901], ["Te", 0.4006, 0.6155, 0.1326], ["Mo", 0.5671, 0.1139, 0.0607], ["Te", 0.2349, 0.7809, 0.9913], ["Te", 0.2349, 0.783, 0.1329], ["Mo", 0.7329, 0.4494, 0.0611], ["Te", 0.4003, 0.1144, 0.9896], ["Te", 0.4012, 0.1152, 0.131], ["Mo", 0.8996, 0.7815, 0.0614], ["Te", 0.5674, 0.4492, 0.9891], ["Te", 0.5673, 0.4497, 0.1322], ["Mo", 0.9006, 0.2824, 0.062], ["Te", 0.5667, 0.9478, 0.9894], ["Te", 0.5683, 0.9495, 0.1326], ["Al", 0.4979, 0.3723, 0.4298], ["O", 0.7354, 0.8608, 0.4538], ["O", 0.3338, 0.7821, 0.3369], ["O", 0.7581, 0.3331, 0.7636], ["Hf", 0.9254, 0.61, 0.6338], ["O", 0.1884, 0.2278, 0.7416], ["O", 0.7837, 0.0879, 0.4261], ["O", 0.6341, 0.4607, 0.5925], ["O", 0.2071, 0.528, 0.7344], ["O", 0.4133, 0.7646, 0.584], ["Hf", 0.1663, 0.8908, 0.7105], ["Al", 0.3784, 0.8439, 0.6343], ["Al", 0.946, 0.1819, 0.8188], ["O", 0.8391, 0.1081, 0.7652], ["O", 0.0132, 0.5583, 0.4595], ["Hf", 0.3446, 0.265, 0.692], ["O", 0.3479, 0.466, 0.8039], ["O", 0.1311, 0.9519, 0.6377], ["O", 0.3387, 0.1075, 0.534], ["Al", 0.376, 0.4207, 0.3531], ["O", 0.3401, 0.0669, 0.3371], ["O", 0.4964, 0.9657, 0.516], ["O", 0.0546, 0.2824, 0.4334], ["Hf", 0.6396, 0.5583, 0.6591], ["O", 0.0976, 0.637, 0.6456], ["Hf", 0.209, 0.1101, 0.3663], ["O", 0.9258, 0.3003, 0.5241], ["Al", 0.6502, 0.8348, 0.7836], ["O", 0.8708, 0.9972, 0.6083], ["O", 0.6584, 0.4958, 0.4275], ["Hf", 0.6706, 0.528, 0.5178], ["O", 0.0161, 0.098, 0.8372], ["O", 0.9828, 0.6445, 0.5594], ["O", 0.2398, 0.2747, 0.3404], ["O", 0.9795, 0.4162, 0.703], ["O", 0.9886, 0.1966, 0.6686], ["O", 0.8707, 0.3255, 0.4223], ["O", 0.5741, 0.608, 0.4815], ["Hf", 0.1084, 0.7265, 0.8203], ["Hf", 0.497, 0.1043, 0.6822], ["Hf", 0.0214, 0.4876, 0.5493], ["O", 0.2575, 0.38, 0.6686], ["O", 0.4946, 0.3834, 0.3498], ["O", 0.1482, 0.721, 0.741], ["Hf", 0.4541, 0.0981, 0.4734], ["O", 0.5657, 0.6692, 0.379], ["Hf", 0.493, 0.2671, 0.5786], ["O", 0.3836, 0.1499, 0.6405], ["O", 0.3455, 0.9235, 0.4379], ["O", 0.0502, 0.5381, 0.8303], ["Hf", 0.1866, 0.9534, 0.5611], ["Hf", 0.7069, 0.6927, 0.4238], ["O", 0.4564, 0.2143, 0.4171], ["Hf", 0.8798, 0.7931, 0.7606], ["Hf", 0.4216, 0.9544, 0.364], ["O", 0.5467, 0.8879, 0.3826], ["O", 0.9073, 0.9379, 0.7062], ["O", 0.3838, 0.4233, 0.4239], ["O", 0.5473, 0.6574, 0.6466], ["O", 0.5914, 0.2041, 0.5286], ["O", 0.7802, 0.8338, 0.8066], ["O", 0.288, 0.9141, 0.8001], ["O", 0.4439, 0.748, 0.4677], ["O", 0.9776, 0.5275, 0.36], ["O", 0.5018, 0.0354, 0.7552], ["O", 0.9038, 0.6415, 0.7943], ["Al", 0.1105, 0.578, 0.7064], ["O", 0.527, 0.9909, 0.6283], ["Al", 0.4941, 0.515, 0.7769], ["Hf", 0.6397, 0.0956, 0.5708], ["O", 0.6651, 0.8803, 0.7118], ["O", 0.8087, 0.6957, 0.6208], ["Hf", 0.4113, 0.1153, 0.8007], ["O", 0.2654, 0.5651, 0.4182], ["Hf", 0.3152, 0.7918, 0.5146], ["O", 0.5348, 0.6761, 0.762], ["O", 0.0638, 0.3286, 0.7948], ["O", 0.4925, 0.4464, 0.7108], ["Hf", 0.685, 0.1497, 0.789], ["O", 0.2818, 0.8666, 0.5832], ["O", 0.5055, 0.3622, 0.5042], ["O", 0.5836, 0.0885, 0.4266], ["Hf", 0.9642, 0.1982, 0.584], ["O", 0.8039, 0.4916, 0.495], ["Hf", 0.812, 0.0515, 0.6884], ["Hf", 0.9405, 0.8819, 0.6349], ["O", 0.0645, 0.2234, 0.2434], ["Hf", 0.7372, 0.1796, 0.3697], ["O", 0.4127, 0.5553, 0.5583], ["O", 0.6217, 0.2406, 0.6291], ["O", 0.8224, 0.1939, 0.8515], ["Hf", 0.8001, 0.3248, 0.6741], ["O", 0.2001, 0.6097, 0.5261], ["O", 0.0933, 0.3929, 0.5952], ["Hf", 0.2656, 0.3931, 0.5894], ["O", 0.7695, 0.48, 0.6843], ["O", 0.2791, 0.7003, 0.8222], ["Hf", 0.2165, 0.5063, 0.8202], ["O", 0.5214, 0.2716, 0.2536], ["O", 0.9772, 0.7649, 0.6895], ["O", 0.5699, 0.1699, 0.8381], ["Hf", 0.8221, 0.4754, 0.4136], ["O", 0.6037, 0.482, 0.8071], ["O", 0.7263, 0.0233, 0.5278], ["Hf", 0.0756, 0.4551, 0.4036], ["Hf", 0.5227, 0.2409, 0.3279], ["O", 0.9951, 0.9095, 0.553], ["Hf", 0.6156, 0.9432, 0.4579], ["O", 0.6986, 0.1425, 0.7053], ["O", 0.4829, 0.2341, 0.7353], ["Al", 0.5147, 0.7042, 0.5837], ["Hf", 0.4168, 0.7008, 0.3742], ["O", 0.6649, 0.7903, 0.561], ["Hf", 0.1358, 0.2124, 0.4847], ["O", 0.5604, 0.899, 0.8051], ["Hf", 0.8204, 0.904, 0.5268], ["O", 0.1533, 0.8321, 0.4996], ["O", 0.3564, 0.5399, 0.3218], ["Hf", 0.3858, 0.552, 0.4776], ["O", 0.3921, 0.3408, 0.6116], ["O", 0.3331, 0.9197, 0.6853], ["Al", 0.8984, 0.2115, 0.464], ["O", 0.2573, 0.0732, 0.7327], ["O", 0.863, 0.1792, 0.3232], ["O", 0.2884, 0.144, 0.8397], ["O", 0.2415, 0.3906, 0.5059], ["O", 0.9512, 0.1076, 0.5051], ["Al", 0.5266, 0.7345, 0.6995], ["O", 0.091, 0.7934, 0.886], ["O", 0.8834, 0.4332, 0.608], ["Hf", 0.0384, 0.2159, 0.3181], ["O", 0.4054, 0.7681, 0.6948], ["O", 0.1059, 0.4019, 0.3362], ["O", 0.1945, 0.4396, 0.8928], ["O", 0.8133, 0.719, 0.5006], ["O", 0.1883, 0.1129, 0.4431], ["Hf", 0.1433, 0.0886, 0.7956], ["O", 0.7038, 0.3339, 0.3613], ["Hf", 0.1107, 0.3377, 0.7162], ["O", 0.0663, 0.8918, 0.782], ["O", 0.0428, 0.0563, 0.3416], ["Hf", 0.9719, 0.6964, 0.4848], ["O", 0.1396, 0.206, 0.5683], ["O", 0.8799, 0.6703, 0.4118], ["O", 0.7301, 0.6405, 0.7267], ["O", 0.5722, 0.1007, 0.3253], ["Hf", 0.3895, 0.8386, 0.7704], ["Hf", 0.7435, 0.493, 0.7686], ["O", 0.7994, 0.1718, 0.6195], ["H", 0.2647, 0.5006, 0.3153], ["H", 0.9669, 0.5071, 0.3229], ["H", 0.135, 0.2398, 0.2212], ["H", 0.4912, 0.2221, 0.2219], ["H", 0.813, 0.212, 0.8877], ["H", 0.9666, 0.4671, 0.8263], ["H", 0.0988, 0.865, 0.9051], ["H", 0.2225, 0.3797, 0.8988]]}, "definitions": "The barrier for holes is the channel's valence edge less the insulator's, and that for electrons is the insulator's conduction edge less the channel's. By our own rule, the glass's valence edge passes over one filled level for every 20 anions, which in oxides usually puts it 0.2 to 0.7 eV under the highest, and with nitrogen can put it further. Its conduction edge passes over up to as many empty levels that are spread over fewer than ten atoms.", "run_times": ["r²SCAN and HSE06 on the channel in our DFT code, 2 runs (3 to 12 atoms): 17 to 235 s each on 16 vCPUs (AMD EPYC, Intel Xeon).", "melt, quench and vibrations of the glass with PET-MAD, 6 runs (116 atoms): 1,861 to 2,797 s each on 4 vCPUs (AMD EPYC).", "r²SCAN relaxation of the glass in our DFT code, 6 runs (116 atoms): 190 to 754 s each on 16 vCPUs (AMD EPYC, Intel Xeon).", "levels of the glass in our DFT code, once with HSE06 and twice with dielectric-dependent PBE0, 6 runs (116 atoms): 586 to 992 s each on 16 vCPUs (AMD EPYC, Intel Xeon).", "melt and quench of the film with PET-MAD, 16 runs (157 atoms): 2,080 to 4,168 s each on 4 vCPUs (AMD EPYC).", "relaxation of the sheet on the film with PET-MAD and D3, 16 runs (193 atoms): 593 to 836 s each on 4 vCPUs (AMD EPYC).", "r²SCAN+rVV10 relaxation of the stack in our DFT code, 16 runs (193 atoms): 154 to 281 s each on 16 vCPUs (AMD EPYC, Intel Xeon)."]}